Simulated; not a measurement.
{"formula": "RbNaHgI4", "space_group": "P2_1/m", "property": "electric field gradients and quadrupole couplings", "method": {"name": "r²SCAN+rVV10", "program": "dft", "known_error": "These runs use's own PAW data, which differ from the ground state's."}, "notes": ["The gradients are for atoms at rest. Vzz is the tensor's principal value of largest size. A coupling is the size of eQVzz/h, for the isotope's tabulated quadrupole moment Q (Stone, IAEA, INDC(NDS)-0833, 2021). A site's number counts its element's sites in the structure's order.", "Spin–orbit coupling is left out, which can move the gradients at and beside Hg and I. In our tests it moved some heavy elements' by next to nothing, and Bi's in Bi₂Se₃ by over half.", "We haven't compared a gradient at Hg with measurement, so the known error doesn't cover it.", "The remaining notes are on the crystal's structure and ground state.", "The gap of a halide in r²SCAN+rVV10 is typically 25 to 35% too narrow, by our tests.", "With spin–orbit coupling a gap in r²SCAN+rVV10 is usually too narrow, so it needn't be nearer the real one than the gap without."], "caution": "Some of these results are doubtful; see the notes after them.", "values": {"sites": {"Rb": {"Vzz_1e21_V_per_m2": -1.99, "asymmetry": 0.24, "isotope": "87Rb", "quadrupole_coupling_size_MHz": 6.41, "highest_NQR_line_MHz": 3.24}, "Na": {"Vzz_1e21_V_per_m2": -0.65, "asymmetry": 0.25, "isotope": "23Na", "quadrupole_coupling_size_MHz": 1.63, "highest_NQR_line_MHz": 0.823}, "Hg": {"Vzz_1e21_V_per_m2": 6.19, "asymmetry": 0.88, "Vzz_axis": "along b", "isotope": "201Hg", "quadrupole_coupling_size_MHz": 57.9, "highest_NQR_line_MHz": 32.5}, "I1": {"Vzz_1e21_V_per_m2": 48.9, "asymmetry": 0.18, "isotope": "127I", "quadrupole_coupling_size_MHz": 814, "highest_NQR_line_MHz": 242}, "I2": {"Vzz_1e21_V_per_m2": 44.2, "asymmetry": 0.11, "isotope": "127I", "quadrupole_coupling_size_MHz": 735, "highest_NQR_line_MHz": 220}, "I3": {"Vzz_1e21_V_per_m2": 36.3, "asymmetry": 0.08, "isotope": "127I", "quadrupole_coupling_size_MHz": 604, "highest_NQR_line_MHz": 181}}}, "structure": {"cell": {"a": 7.526, "b": 8.167, "c": 9.65, "beta": 106.64}, "sites": [["Rb", "2e", 0.2003, 0.25, 0.0448], ["Na", "2e", 0.2253, 0.25, 0.5618], ["Hg", "2e", 0.7727, 0.25, 0.6696], ["I", "2e", 0.5242, 0.25, 0.396], ["I", "2e", 0.5942, 0.25, 0.888], ["I", "4f", 0.0309, 0.512, 0.7225]], "relaxed_in": "r²SCAN+rVV10", "starting_structure": "a calculated one from the Alexandria database"}, "ground_state": {"method": "r²SCAN+rVV10", "program": "dft", "energy_above_hull_meV_per_atom": 34, "magnetic_order": "none"}, "notes_on_the_results": {"notes": ["Where the asymmetry is near 1, Vzz's sign and axis say little."]}, "run_times": {"this_property": ["r²SCAN+rVV10 single point with electric field gradients (14 atoms, 72 k-points): 67 s on 4 vCPUs (Intel Xeon)."]}}